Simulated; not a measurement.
{"formula": "MnFe2Rh", "space_group": "I-4m2", "property": "magnetocrystalline anisotropy and orbital moments", "method": {"name": "r²SCAN with spin–orbit coupling, in the projected form, by second variation, summed by tetrahedra", "program": "dft", "known_error": "On 20 ferromagnetic metals in our tests, given their measured structures and orders, it had the measured easy direction for 16 and the anisotropy constant within a factor of two for 10, but another order can reverse its sign. r²SCAN has no unique form for spins that can tilt. On 60 random magnets with small cells, in the DFT code but with smearing, older PAW data and coarser k-meshes, the spin–orbit part in its multicollinear form, which we trust less, differed from the projected form's by a median of 21%, and had the other sign for 6. In the projected form, second variation came within 10% of self-consistent runs for 56 of the 58 of those that had both."}, "notes": ["The anisotropy is for 0 K, and includes the dipolar energy. We haven't tested the orbital moments against measurements.", "The remaining notes are on the crystal's structure and ground state.", "r²SCAN puts the magnetic metals Cr, Fe and Co too low in energy beside many of their compounds, so one that has been made can seem unstable, most of all where that element is among its competing phases.", "r²SCAN can give a metal moments that are too large, or that the real one lacks, and can choose the wrong order."], "structure": {"cell": {"a": 3.78, "c": 7.237}, "sites": [["Mn", "2a", 0, 0, 0], ["Fe", "2b", 0, 0, 0.5], ["Fe", "2c", 0, 0.5, 0.25], ["Rh", "2d", 0, 0.5, 0.75]], "relaxed_in": "r²SCAN", "starting_structure": "a calculated one from the Alexandria database"}, "values": {"anisotropy_constant_MJ_per_m3": -0.22, "anisotropy_energy_meV_per_magnetic_atom": -0.024, "easy_plane_at_right_angles_to": "c", "direction_is_clear_of_the_k_point_error": true, "field_that_turns_it_out_of_the_plane_T": 1.1, "spin_magnetisation_T": 0.51, "orbital_moments_μB": {"spins along c": {"Mn": 0.016, "Fe1": 0.06, "Fe2": 0.066, "Rh": 0.036}, "spins along a": {"Mn": 0.019, "Fe1": 0.061, "Fe2": 0.072, "Rh": 0.041}}}, "ground_state": {"method": "r²SCAN", "program": "dft", "energy_above_hull_meV_per_atom": 157, "magnetic_order": "ferrimagnetic"}, "notes_on_the_results": {"notes": ["In the calculated order, spins are opposed in all of the Fe2–Mn pairs at 2.62 Å and in all of the Fe1–Mn pairs at 2.67 Å. An element's sites are numbered as they come in the structure. The real crystal's pattern can be another.", "Spin–orbit coupling is added to the collinear state by second variation. In r²SCAN the spin moments within atomic spheres are Mn −3.66, Fe1 2.90, Fe2 2.93, Rh 0.39 μB. The magnetic atoms are taken to be those of Mn, Fe1 and Fe2.", "The spins lie in the plane at right angles to c. Along c they cost 0.0238 meV per magnetic atom more, so K = −0.222 MJ/m³, to within about 0.046 from the k-points and how they are summed.", "In meV per magnetic atom, the energy along a less that along c is made of −0.0337 from spin–orbit coupling in second variation with smearing, −0.0088 from removing the smearing and +0.0186 from the dipolar fields between the atoms (without a sample's shape). Half the change in each element's spin–orbit energy is Mn −0.0291, Fe +0.0356, Rh −0.0379. That splits what two elements cause together equally between them, and would add up to the first part if second order were exact.", "Orbital moments are means over a site's atoms, projected on orthogonalised (Löwdin) atomic orbitals, in second variation, and positive where parallel to the atom's spin.", "As a magnet it has no easy axis, and so no magnetic hardness.", "The dipolar part is summed over the spin density of the run without spin–orbit coupling. It leaves out each atom's field on itself, taking an atom to be all the points that lie nearest to it. With touching spheres as the atoms, it would be +0.018 meV per magnetic atom, in place of +0.019.", "In its projected form, r²SCAN sees the spin density only along the direction that is being tested, so a tilt of the spins away from that direction has no exchange field.", "The finest k-mesh has 23,328 points. The directions' energies are summed on it by tetrahedra, which have no smearing but converge more slowly with the k-mesh. The density, the spin and orbital moments and the elements' shares have a Gaussian smearing of 0.1 eV. The PAW data and the cutoff, of 561 eV, are the defaults of the DFT code."]}, "run_times": {"this_property": ["r²SCAN single point (4 atoms, 864 k-points, spin-polarised): 18 s on 4 vCPUs (Intel Xeon).", "NumPy and SciPy, dipolar sum over the spin density: 2 s on 4 vCPUs (Intel Xeon).", "r²SCAN single point with force-theorem magnetic anisotropy, continued from the converged state, 2 runs (4 atoms, 864 k-points, spin-polarised): 2.4 min (6,912-point k-mesh for the non-self-consistent bands) and 5.3 min (23,328-point k-mesh for the non-self-consistent bands) on 4 vCPUs (Intel Xeon).", "Together these used 32 vCPU-minutes."]}}